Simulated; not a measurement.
{"step": "Si–H → bare Si + H in a nearby bond", "site": "a dangling bond on Si, backed by two Si and one Ge (a centre of the Pb family)", "place": "0.9 Å into the Si₀.₇₅Ge₀.₂₅ from interface 1, strained Si₀.₇₅Ge₀.₂₅(001) under SiO₂", "stack": "SiO₂ on strained Si₀.₇₅Ge₀.₂₅(001)", "series": ["H that leaves one passivated site, to end in a nearby bond (at H106, a dangling bond on Si, backed by two Si and one Ge (a centre of the Pb family)) in a stack of SiO₂ on strained Si₀.₇₅Ge₀.₂₅(001), by the charge", "the step X–H → bare X + H in a nearby bond (X is the site's own atom), at the dangling bonds in a stack of SiO₂ on strained Si₀.₇₅Ge₀.₂₅(001)", "X–H → bare X + H in a nearby bond (X is the site's own atom), at the dangling bond that H106 leaves in a stack of SiO₂ on Si(001) (model 3), and in stacks of the same bonding, by the channel's share of Ge"], "model": "The clean cell has 208 atoms and is 10.9 × 10.9 Å in the plane. It repeats 18 Å of Si₀.₇₅Ge₀.₂₅ and 12 Å of amorphous SiO₂, with no vacuum. In the plane the Si₀.₇₅Ge₀.₂₅ has r²SCAN's lattice constant of Si (a = 5.444 Å). The alloy is ordered, but its atoms that bond to the film's anions are all Si, and so are those that bear H. Its band edges are those of a 16-atom cell of another order, which in r²SCAN lay within 0.06 eV (about 10% of the gap) of the mean of six random 64-atom ones. The film is one small, fully bonded network of about 2.2 g/cm³, which stands in for the glass. The channel's atoms with one, two and three bonds to O number 2, 5 and 2 at interface 1, and 2, 5 and 0 at interface 2. The cell has the bonds of a model of SiO₂ on Si(001). That is one of 48 networks that were annealed by switching bonds under a model of springs, with six H atoms on chosen sorts of site. The learned potential PET-MAD relaxed the lowest, and r²SCAN chose among eight for a low energy, a clean gap, a small field in the channel and a usual density. The cell was aged until 47 anneals and pushes with PET-MAD proposed nothing that r²SCAN put 0.01 eV lower. r²SCAN then relaxed its atoms and its period. A real interface has many local structures, and this is only one. The disorder of so small a cell leaves a built-in field of about 0.5 V/nm in the film, in HSE06, which shifts its levels with depth. The alloy's order has two planes of pure Si and two of half Ge in turn, which a trend with depth will follow. The three planes beside interface 2 have no Ge.", "method": "Plane-wave PAW DFT in our DFT code, with waves that fade out about a cutoff of 510 eV and end at 561, the one k-point (¼, ¼, ¼) and 0.01 eV of Gaussian smearing. A model of springs sketched routes for this step, with its possible partners and the sides from which they meet. A learned potential followed those, and proposed 4 routes. The meta-GGA r²SCAN took a single point at each one's top, and relaxed the ends of each, with all atoms free in a fixed lattice. It ran a climbing-image nudged elastic band of five inner images on 3 of them, and the one with about the lowest top is given, with a preference for the named bonds and for low ends. The screened hybrid HSE06 then relaxed that route's ends and band again. The values in the double range-separated hybrid HISS are single points on HSE06's structures. The values in the GGA RPBE are single points on r²SCAN's structures. The periodic images of each stage's fitted dipole are removed by this study's own model of layered dielectrics. Every functional's start, top and end were solved with a search for lower electronic states. This is one step at one site of one model, and another mechanism can be lower. The energies have no vibrations, tunnelling or temperature.", "known_errors": "Against 10 measured activation energies of H₂'s reaction with dangling bonds and of the H's loss, with zero-point terms, HSE06 was 0.35 eV off on average (16% of their size). That missed our marks, but beat predicting no change between like cases. The others' mean misses were: HISS 0.36 eV (17%), r²SCAN 0.39 eV (18%). At the Si and Ge of a channel, its barriers counted from H₂ in the gas were on average 0.33 eV too low (21%), and its energies to free an H atom 0.48 eV too high (18%). Some of the measured barriers count from H₂ dissolved in the oxide, which could move that first error by 0.1 eV (6%) either way. Those are all in Si, SiGe, SiC or SiO₂, and no other material's, passivant's or step's energy was checked. In 162 cases drawn at random, a wider search from another seed found a top over 0.1 eV lower in r²SCAN for 11, by up to 1.05 eV (65% of its barrier). In 124 cases, VASP's r²SCAN barrier on the same structures differed by 0.01 eV on average (0.9%).", "notes": ["In HSE06 the path passes a well of at least 0.43 eV, so it is more than one step, and only one of its tops was climbed.", "In r²SCAN the path passes a well of at least 0.40 eV, so it is more than one step, and only one of its tops was climbed.", "In r²SCAN another route's end, with the products placed otherwise, lies 0.17 eV under this one's, so the barrier from there is that much higher."], "conventions": "The reaction energy is the end's less the start's. Each is this route's own local minimum, with the reactants or the products side by side, and their lowest form can lie well under it. Atoms keep their numbers in the clean stack, but for added ones and the site's own H, which follow those, and z runs across the layers. Each near atom is given in one periodic image, so a bond may cross the cell's edge. An IAO charge is an atom's charge in our DFT code's intrinsic atomic orbitals.", "bonds_in_HSE06": {"broken": ["Si92–Si99", "Si100–H209"], "formed": ["Si92–H209", "Si99–H209"]}, "barrier_eV": {"HSE06": 2.57, "HISS": 2.85, "r²SCAN": 2.48, "RPBE": 2.32}, "reverse_barrier_eV": {"HSE06": 0.56, "HISS": 0.67, "r²SCAN": 0.55, "RPBE": 0.48}, "reaction_energy_eV": {"HSE06": 2.0, "HISS": 2.18, "r²SCAN": 1.93, "RPBE": 1.84}, "agreement_of_the_functionals": {"spread_of_the_barrier": "0.53 eV, or 21% of HSE06's barrier", "all_give_the_reaction_energy_one_sign": true}, "paths": {"HSE06": {"distance_along_it_angstrom": [0.0, 1.91, 3.81, 4.89, 5.57, 7.46, 8.93], "uncorrected_energy_eV": [0.0, 1.98, 1.65, 1.7, 1.55, 2.57, 2.01], "lengths_angstrom": {"Si92–Si99": [2.35, 2.36, 2.34, 2.35, 2.35, 2.57, 3.07], "Si92–H209": [3.18, 3.2, 2.52, 2.2, 1.92, 1.55, 1.62], "Si99–H209": [4.2, 4.88, 4.16, 3.33, 3.41, 1.91, 1.58], "Si100–H209": [1.49, 1.62, 1.56, 1.6, 1.57, 2.02, 3.07]}}, "r²SCAN": {"distance_along_it_angstrom": [0.0, 1.35, 2.81, 4.35, 5.41, 6.94, 8.4], "uncorrected_energy_eV": [0.0, 1.54, 1.92, 1.52, 1.61, 2.48, 1.93], "lengths_angstrom": {"Si92–Si99": [2.35, 2.36, 2.35, 2.34, 2.35, 2.58, 3.08], "Si92–H209": [3.18, 3.4, 2.95, 2.46, 1.81, 1.55, 1.62], "Si99–H209": [4.2, 4.95, 4.65, 4.02, 3.12, 1.88, 1.58], "Si100–H209": [1.49, 1.49, 1.67, 1.53, 1.6, 2.05, 3.07]}}}, "hydrogen's_vibrations_in_r²SCAN": {"moving_atoms_with_all_others_held": ["H209"], "harmonic_modes_per_cm": {"start": [583, 613, 2148], "top": ["331i", 533, 1833], "end": [607, 855, 1993]}, "zero_point_energy_to_add_eV": {"barrier": {"H": -0.061, "D": -0.043}, "reverse_barrier": {"H": -0.068, "D": -0.048}, "reaction_energy": {"H": 0.007, "D": 0.005}}}, "rates": {"about": "Estimates as (kT/h) exp(−barrier/kT), with any zero-point term above, and with no entropy or tunnelling. They are for atoms that already lie as at that end, so the supply of a reactant isn't in them. A barrier under 0.15 eV has none, nor has a path with no top between its ends, or an end that is held or that lies over a dip. The isotope ratio is from the harmonic partition functions of the modes above. An error of 0.1 eV is a factor of 18 at 125 °C, and of 6 at 400 °C.", "forward at 125 °C": {"log10_per_second": {"HSE06": -18.8, "HISS": -22.4, "r²SCAN": -17.7, "RPBE": -15.7}, "spread_in_decades": 6.7, "rate_over_that_with_D_for_every_moving_H": 1.9}, "forward at 400 °C": {"log10_per_second": {"HSE06": -5.6, "HISS": -7.7, "r²SCAN": -5.0, "RPBE": -3.8}, "spread_in_decades": 3.9, "rate_over_that_with_D_for_every_moving_H": 1.6}, "reverse at 125 °C": {"log10_per_second": {"HSE06": 6.7, "HISS": 5.3, "r²SCAN": 6.8, "RPBE": 7.7}, "spread_in_decades": 2.4, "rate_over_that_with_D_for_every_moving_H": 1.9}, "reverse at 400 °C": {"log10_per_second": {"HSE06": 9.5, "HISS": 8.6, "r²SCAN": 9.5, "RPBE": 10.1}, "spread_in_decades": 1.5, "rate_over_that_with_D_for_every_moving_H": 1.6}}, "electrons_in_HSE06": {"gap of Si₀.₇₅Ge₀.₂₅, eV": 0.91, "start": {"iao_charges": {"H209": -0.06, "Si100": 0.06, "Si92": -0.11, "Si99": 1.11}}, "top": {"iao_charges": {"H209": 0.03, "Si100": -0.23, "Si92": 0.04, "Si99": 1.15}, "localised orbitals over the valence edge of Si₀.₇₅Ge₀.₂₅": [{"eV": -0.53, "spin": "both", "filling": 1.0, "largest_shares": {"Si100": 0.18, "Ge103": 0.04, "Si105": 0.04}}, {"eV": 1.77, "spin": "both", "filling": 0.0, "largest_shares": {"H209": 0.07, "Si92": 0.06, "Si99": 0.05, "Si83": 0.04}}]}, "end": {"iao_charges": {"H209": -0.17, "Si100": -0.26, "Si92": 0.18, "Si99": 1.31}, "localised orbitals over the valence edge of Si₀.₇₅Ge₀.₂₅": [{"eV": -0.27, "spin": "both", "filling": 1.0, "largest_shares": {"Si100": 0.2, "Si105": 0.05, "Ge103": 0.04}}]}}, "ends_in_HSE06": {"start": [{"atom": "H209", "bonds_angstrom": {"Si100": 1.487}}, {"atom": "Si100", "bonds_angstrom": {"H209": 1.487, "Si105": 2.304, "Si92": 2.32, "Ge93": 2.398}, "bond_angles_degrees": [100.0, 108.5, 110.1, 111.1, 112.1, 114.4]}, {"atom": "Si92", "bonds_angstrom": {"Si100": 2.32, "Si83": 2.336, "Si99": 2.346, "Si84": 2.348}, "bond_angles_degrees": [103.8, 105.7, 107.9, 109.3, 111.7, 118.3]}, {"atom": "Si99", "bonds_angstrom": {"O190": 1.625, "O208": 1.637, "Si92": 2.346, "Ge91": 2.379}, "bond_angles_degrees": [106.2, 106.5, 107.5, 109.8, 112.9, 114.0]}], "end": [{"atom": "H209", "bonds_angstrom": {"Si99": 1.582, "Si92": 1.617}, "bond_angles_degrees": [147.4]}, {"atom": "Si100", "bonds_angstrom": {"Si92": 2.315, "Si105": 2.323, "Ge93": 2.453}, "bond_angles_degrees": [90.6, 90.7, 102.4]}, {"atom": "Si92", "bonds_angstrom": {"H209": 1.617, "Si100": 2.315, "Si83": 2.341, "Si84": 2.349}, "bond_angles_degrees": [90.6, 101.3, 102.0, 109.3, 109.8, 133.8]}, {"atom": "Si99", "bonds_angstrom": {"H209": 1.582, "O190": 1.599, "O208": 1.601, "Ge91": 2.356}, "bond_angles_degrees": [95.1, 100.0, 107.2, 111.4, 117.7, 120.8]}]}, "near_atoms_in_HSE06_angstrom": {"start": {"H209": [0.09, 2.49, 0.64], "Si92": [-0.13, 0.11, -1.46], "Si99": [-1.13, -1.47, -0.04], "Si100": [1.02, 1.56, -0.06], "O190": [-1.85, -0.83, 1.27], "O208": [0.08, -2.44, 0.48], "Si105": [2.4, 0.53, 1.47], "O200": [1.82, -0.5, 2.62], "Si84": [1.33, -1.16, -2.78], "Si83": [-1.52, 1.39, -2.84], "Si98": [1.26, -3.44, -0.08], "Si131": [-3.2, -0.36, 2.0], "Ge93": [2.64, 2.87, -1.25], "Ge91": [-2.74, -2.63, -1.36], "O196": [-3.84, 0.91, 1.23], "O174": [2.99, 1.82, 2.31], "Si89": [-2.94, 2.71, -1.57], "O107": [-1.88, 3.72, -0.83], "Si79": [2.61, 0.19, -4.16], "Si74": [-0.08, 2.86, -4.02], "O191": [-4.24, -1.62, 2.04], "Si81": [-1.39, -3.99, -2.76], "Si82": [1.24, 4.26, -2.59], "O197": [-2.64, 4.1, 1.63], "Si97": [-2.14, 4.86, 0.29], "O108": [-0.63, -5.42, 0.28]}, "top, those over 0.1 Å from the start": {"H209": [0.0, 0.0, 0.0], "Si92": [0.01, 0.22, -1.53], "Si100": [0.77, 1.86, 0.12], "Si105": [2.28, 0.61, 1.4], "O200": [1.75, -0.45, 2.56], "O107": [-1.93, 3.8, -0.87]}, "end, those over 0.1 Å from the start": {"H209": [-0.95, -0.49, -0.81], "Si92": [0.18, 0.42, -1.53], "Si99": [-1.27, -1.73, 0.12], "Si100": [0.76, 1.85, 0.19], "O190": [-1.87, -0.98, 1.39], "Si105": [2.29, 0.59, 1.4], "Ge93": [2.58, 2.79, -1.17], "Ge91": [-2.79, -2.72, -1.38]}}, "other_routes_in_r²SCAN": ["Its top lies 0.13 eV over the given one's.", "Its top lies 0.20 eV over the given one's."], "run_times": ["r²SCAN relaxation in our DFT code (208 atoms): 37 s on 16 vCPUs (AMD EPYC).", "r²SCAN single point with a search for lower states in our DFT code, 4 runs (208 atoms): 97 to 199 s each on 16 vCPUs (AMD EPYC, AMD EPYC 9755, Intel Xeon).", "sketches of the reaction's routes from a model of springs: 3 s on 2 vCPUs (AMD EPYC).", "searches for saddles and their ends with a learned potential, and not DFT (208 atoms): 20 s on one shared H100.", "r²SCAN single point in our DFT code, 4 runs (208 atoms): 32 to 58 s each on 16 vCPUs (AMD EPYC, AMD EPYC 9755, Intel Xeon 6975P-C).", "r²SCAN relaxation of a reaction's end in our DFT code, 8 runs (208 atoms): 48 to 106 s each on 16 vCPUs (AMD EPYC, AMD EPYC 9755, Intel Xeon).", "r²SCAN elastic band in our DFT code, 3 runs (208 atoms): 512 to 1,609 s each on 16 vCPUs (Intel Xeon).", "HSE06 relaxation in our DFT code (208 atoms): 221 s on 16 vCPUs (AMD EPYC).", "HSE06 single point with a search for lower states in our DFT code (208 atoms): 34 s on one H100.", "HSE06 relaxation of a reaction's end in our DFT code, 2 runs (208 atoms): 237 to 400 s each on 16 vCPUs (AMD EPYC 9755, Intel Xeon).", "HSE06 elastic band in our DFT code (208 atoms): 2,850 s on 32 vCPUs (AMD EPYC 9755).", "HSE06 single point with a search for lower states in our DFT code, 3 runs (208 atoms): 543 to 897 s each on 32 vCPUs (AMD EPYC, AMD EPYC 9755, Intel Xeon).", "HISS single point with a search for lower states in our DFT code, 3 runs (208 atoms): 1,071 to 1,294 s each on 32 vCPUs (AMD EPYC 9755, Intel Xeon).", "HISS single point with a search for lower states in our DFT code (208 atoms): 58 s on one H200.", "RPBE single point with a search for lower states in our DFT code, 4 runs (208 atoms): 51 to 167 s each on 16 vCPUs (AMD EPYC, Intel Xeon, Intel Xeon 6975P-C).", "r²SCAN displacements of hydrogen in our DFT code, 3 runs (208 atoms): 114 to 358 s each on 16 vCPUs (AMD EPYC 9R45, Intel Xeon)."]}